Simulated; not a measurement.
{"formula": "Ir2TiSn", "space_group": "I4/mmm", "property": "Bader charges", "method": {"name": "r²SCAN, with Bader's analysis of the density", "program": "our DFT code", "known_error": "In our tests on over 100 crystals, our DFT code's and VASP's mean charges of an element differed by 0.01 e in the median, and by about 0.3 e at most, in perchlorates, where our DFT code's match a calculation with all the electrons."}, "notes": ["A Bader charge is not an oxidation state: in a salt it's usually smaller, and in an alloy it also counts how the atoms share the space.", "Our own script averages the atoms' charges, and gives any maximum of the density on a bond between two like atoms of a non-metal or metalloid to those atoms.", "Electrons between the atoms, as in an electride, count as an atom's unless the density has a maximum there.", "The values leave out spin–orbit coupling."], "values": {"mean_charges_e": {"Ir": -1.13, "Ti": 1.54, "Sn": 0.72}, "mean_basin_volumes_Å3": {"Ir": 19.5, "Ti": 9.2, "Sn": 14.7}}, "structure": {"cell": {"a": 4.106, "c": 7.462}, "sites": [["Ir", "4d", 0, 0.5, 0.25], ["Ti", "2a", 0, 0, 0], ["Sn", "2b", 0, 0, 0.5]], "relaxed_in": "r²SCAN", "starting_structure": "a calculated one from the Alexandria database"}, "ground_state": {"method": "r²SCAN", "program": "our DFT code", "energy_above_hull_meV_per_atom": 37, "magnetic_order": "none"}, "run_times": {"this_property": ["Our DFT code, r²SCAN single point with Bader charges (4 atoms, 3,456 k-points): 22 s on 4 vCPUs (AMD EPYC)."]}}